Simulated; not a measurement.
{"formula": "Rb2AgTaTe4", "space_group": "Fddd", "property": "electric field gradients and quadrupole couplings", "method": {"name": "r²SCAN+rVV10", "program": "dft", "known_error": "In our tests on 74 crystals, 83 quadrupole couplings of various elements lay typically 10% from the measured ones, and within 25% four times in five, though small ones can be far off."}, "notes": ["The gradients are for atoms at rest. Vzz is the tensor's principal value of largest size. A coupling is the size of eQVzz/h, for the isotope's tabulated quadrupole moment Q (Stone, IAEA, INDC(NDS)-0833, 2021).", "Spin–orbit coupling is left out, which can move the gradients at and beside Ta and Te. In our tests it moved some heavy elements' by next to nothing, and Bi's in Bi₂Se₃ by over half.", "The remaining notes are on the crystal's structure and ground state.", "r²SCAN+rVV10 puts Cu's and Ag's filled d levels too high, so such a compound's gap is typically 0.6 to 1.1 eV too narrow, and can close."], "structure": {"origin_choice": 2, "cell": {"a": 6.375, "b": 14.558, "c": 25.852}, "sites": [["Rb", "16g", 0.125, 0.125, 0.4425], ["Ag", "8a", 0.125, 0.125, 0.125], ["Ta", "8b", 0.125, 0.125, 0.625], ["Te", "32h", 0.1031, 0.2691, 0.9349]], "relaxed_in": "r²SCAN+rVV10", "starting_structure": "a guess, made by putting other elements into a structure that a learned potential had relaxed, and scaling its cell"}, "values": {"sites": {"Rb": {"Vzz_1e21_V_per_m2": 1.01, "asymmetry": 0.47, "Vzz_axis": "at 81° to its shortest bond (to Te)", "isotope": "87Rb", "quadrupole_coupling_size_MHz": 3.26, "highest_NQR_line_MHz": 1.69}, "Ag": {"Vzz_1e21_V_per_m2": -3.98, "asymmetry": 0.22}, "Ta": {"Vzz_1e21_V_per_m2": -3.87, "asymmetry": 0.24, "isotope": "181Ta", "quadrupole_coupling_size_MHz": 297, "highest_NQR_line_MHz": 63.2}, "Te": {"Vzz_1e21_V_per_m2": 14.1, "asymmetry": 0.41}}}, "ground_state": {"method": "r²SCAN+rVV10", "program": "dft", "energy_above_hull_meV_per_atom": 0, "magnetic_order": "none"}, "run_times": {"this_property": ["r²SCAN+rVV10 single point with electric field gradients (16 atoms, 81 k-points): 13 s on 16 vCPUs (Intel Xeon)."]}}